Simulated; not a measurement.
{"formula": "Ca2CuSi", "space_group": "R3m", "property": "magnetic ground state among collinear orders", "method": {"name": "r²SCAN+rVV10", "program": "dft", "known_error": "On metals with no moment on V to Ni or in an f shell in our tests, it told rightly whether a magnet has a net moment or is an antiferromagnet in 4 of 7, gave moments to 7 of 18 that have no magnetic order, and made weak magnets' moments several times too large. Its competing phases and elements may have used one too. Put on one zero, their energies agreed within 0.13 meV per atom in nine of ten, but about one magnetic run in fifty ended in another state."}, "notes": ["The polarisation is averaged over about 0.1 eV."], "caution": "Some of these results are doubtful; see the notes after them.", "structure": {"cell": {"a": 4.081, "c": 22.419}, "sites": [["Ca", "3a", 0, 0, 0], ["Ca", "3a", 0, 0, 0.173], ["Cu", "3a", 0, 0, 0.4196], ["Si", "3a", 0, 0, 0.7536]], "relaxed_in": "r²SCAN+rVV10", "starting_structure": "a calculated one from the Alexandria database"}, "values": {"magnetic_order": "ferromagnetic", "kind_of_order_is_decided_in_this_method": false, "net_moment_μB_per_formula_unit": 0.24, "magnetisation_T": 0.026, "spin_polarisation_at_fermi_level_percent": 0}, "ground_state": {"method": "r²SCAN+rVV10", "program": "dft", "energy_above_hull_meV_per_atom": 50}, "notes_on_the_results": {"notes": ["The magnetic order is undecided, since a rougher run with opposed spins, which are slight within the atomic spheres, ended near or below parallel spins and wasn't followed up. The values are for the lowest of the other states. The moment lies between the atoms. DFT often gives a metal weak moments that the real one lacks, so this one's may not be real.", "No state is clearly lower than this one, of those found from seven collinear starts. One rougher run, whose opposed spins are slight within the atomic spheres, ended 1.7 meV per Ca or Si atom below parallel spins, and isn't counted among the other states."]}}